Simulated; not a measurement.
{"formula": "C6H16Br4Cu2N2", "space_group": "P2_1/c", "property": "lattice thermal conductivity", "of": {"temperature_K": 600}, "method": {"name": "the phonons' Boltzmann equation with three-phonon, four-phonon and isotope scattering, and wave-like tunnelling between branches, on forces from r²SCAN+rVV10", "program": "The DFT code, phono3py 4.13 and FourPhonon 1.3, with our own scripts for the force constants", "known_error": "In our tests near 300 K, some in PBEsol, crystals that were too anharmonic for this method or had imaginary modes came out at 0.3 to 4 times the measured value."}, "notes": ["An element's sites are numbered in the order in which the structure lists them.", "Wavevectors q are in the reciprocal axes of the conventional cell.", "The remaining notes are on the crystal's structure and ground state.", "r²SCAN binds monovalent Cu in halides too weakly against divalent Cu and the metal, by 0.3 to 0.5 eV for each Cu atom in our tests against measurement. So it makes the real CuCl, CuBr and CuI unstable, and halides with less Cu too stable.", "r²SCAN+rVV10 puts Cu's and Ag's filled d levels too high, so such a compound's gap is typically 0.6 to 1.1 eV too narrow, and can close."], "caution": "Some of these results are doubtful; see the notes after them.", "structure": {"cell": {"a": 8, "b": 7.673, "c": 11.877, "beta": 117.08}, "sites": [["N", "4e", 0.1717, 0.0918, 0.0377], ["H", "4e", 0.0127, 0.5996, 0.6546], ["H", "4e", 0.0571, 0.7481, 0.4871], ["H", "4e", 0.1089, 0.2109, 0.173], ["H", "4e", 0.1666, 0.6109, 0.2813], ["H", "4e", 0.2422, 0.2003, 0.0295], ["H", "4e", 0.2706, 0.0091, 0.1041], ["H", "4e", 0.3124, 0.0601, 0.8716], ["H", "4e", 0.3254, 0.6484, 0.4413], ["Cu", "4e", 0.4986, 0.5164, 0.1148], ["C", "4e", 0.0324, 0.1505, 0.0803], ["C", "4e", 0.0812, 0.0025, 0.9116], ["C", "4e", 0.231, 0.5523, 0.375], ["Br", "4e", 0.2198, 0.0418, 0.4166], ["Br", "4e", 0.4543, 0.7186, 0.7242]], "relaxed_in": "r²SCAN+rVV10", "starting_structure": "a measured one from the Crystallography Open Database"}, "values": {"conductivity_W_per_m_K": null}, "ground_state": {"method": "r²SCAN+rVV10", "program": "dft", "energy_above_hull_meV_per_atom": 77, "magnetic_order": "none"}, "notes_on_the_results": {"notes": ["The conductivity isn't settled, since at 600 K the calculated widths of its phonons are on average 50.4% of their frequencies, counting none as over 100%, and we trust this perturbation theory only up to 8%. Without four-phonon scattering, whose calculated rates are unsure once they are so high, the mean width would be 23.9%. The fitted force constants give no imaginary phonon.", "The mesh of phonons is too coarse for it. Much of the heat would pass by tunnelling between modes, which this method overestimates in a crystal of weakly bound layers, chains or molecules. The solution itself came to 2.36 W/(m K), as a mean over directions. That and the figures below may be far off, and count as no values. In our tests, crystals that were too anharmonic mostly came out at 0.4 to 0.9 times their measured conductivities, but CuI at 4 times. The force constants were fitted to the forces in 70 randomly displaced supercells, with Born charges found by perturbation theory with r²SCAN.", "By direction, the solution came to 1.58 W/(m K) along a, 2.59 along b and 2.23 along c, and its principal values are 1.42, 2.59 and 3.06. The lowest lies 18° from a. The lowest isn't settled, since much of it is tunnelling between modes, which this method overestimates across weakly bound layers or chains.", "The heat capacity is 2.34 MJ/(m³ K). In displacements as large as classical thermal motion's, the cubic forces are 17% of the harmonic ones. The strongest bonds set that figure, which says little of a loosely held atom. Over all the modes, most of which carry little heat, the phonons' widths are on average 50.4% of their frequencies, and would be 23.9% without four-phonon scattering. Four-phonon collisions make 31% of the scattering of those that carry the heat.", "Half of the heat is carried by phonons below 27 cm⁻¹, and nine tenths below 98, in a spectrum that reaches 3200 and whose widest gap runs from 1574 to 3025. Half is carried by free paths of over 0.65 nm, in modes that hold 0.17% of the heat capacity. Half is carried by phonons that are faster than 1.7 km/s, and half by those that live longer than 0.52 ps. These medians follow whichever modes still carry the heat, so more scattering can raise them.", "By frequency, in steps of 20 cm⁻¹ from zero, the shares of the heat are 29, 43, 8, 8, 4, 2 and 2%, with 4% above 140. By branch, counted from the lowest at each wavevector, the first 6 carry 6, 6, 25, 30, 2 and 2%, and the other 174 together 28%.", "These are the 8 modes with the largest shares of the heat on this mesh of 75 wavevectors, each with its number of equivalent wavevectors, its frequency, speed and lifetime, and their joint share: branch 4 at q = (1/5, 0, 0), ×2, 27 cm⁻¹, 2.7 km/s, 2.5 ps, 25.2%; branch 3 at q = (1/5, 0, 0), ×2, 20 cm⁻¹, 2.1 km/s, 3.3 ps, 19.9%; branch 3 at q = (1/5, 1/5, 0), ×4, 27 cm⁻¹, 1.7 km/s, 0.39 ps, 2.6%; branch 2 at q = (1/5, 1/5, 0), ×4, 20 cm⁻¹, 1.4 km/s, 0.52 ps, 2.3%; branch 1 at q = (0, 0, 1/3), ×2, 16 cm⁻¹, 2.2 km/s, 0.25 ps, 2.1%; branch 4 at q = (0, 2/5, 0), ×2, 35 cm⁻¹, 1.6 km/s, 0.67 ps, 1.7%; branch 2 at q = (0, 0, 1/3), ×2, 19 cm⁻¹, 1.7 km/s, 0.37 ps, 1.7%; branch 3 at q = (1/5, 0, −1/3), ×2, 21 cm⁻¹, 1.6 km/s, 0.34 ps, 1.4%. The modes nearest Γ also stand for the longer waves that the mesh misses, so their shares, and those of the lowest frequencies, depend on the mesh. The four-phonon rates are sampled at random, so the lifetime and share of a mode that is scattered mostly that way can be far off.", "It would be 1% higher without four-phonon scattering, the same with one isotope of each element, and the same by relaxation times, which treat every collision as resisting the flow. Tunnelling between modes gives 99% of it, or 2.3 W/(m K), which is left out of the shares of the heat above. In grains of 100 nm, whose walls scatter every phonon, it is 2.36 W/(m K), or 100% as much. That includes 2.3 W/(m K) of tunnelling, which was calculated again with the walls' scattering added to the modes' widths. Of the heat in those grains, tunnelling aside, half is carried below 27 cm⁻¹ and nine tenths below 99, and the lowest three branches carry 37%. Tunnelling isn't calculated again for the mean values without four-phonon scattering and with one isotope of each element, but is held at 2.3 W/(m K).", "By the fitted force constants, the lowest optical mode at Γ is 18 cm⁻¹, with 54% of its kinetic energy on Cu and 42% on Br (25% on Br1 and 17% on Br2); and the lowest mode of the waves that double the cell, at q = (1/2, 0, 0), is 19 cm⁻¹, with 51% of its kinetic energy on Cu and 43% on Br (25% on Br1 and 18% on Br2). Under 40 cm⁻¹ the fit can be off by tens of cm⁻¹, and can hide a weak instability. A mode can be low because its atoms are heavy, so these shares needn't show which atom is held most loosely.", "At 600 K its phonons are strongly damped. Heat then also shifts their frequencies, which is left out, and can change the value by a third or more. The widths and the four-phonon share may be too high, and the conductivity too low, since the crystal has stiff bonds, with phonons up to 3200 cm⁻¹, and where such bonds swing, as in a molecular ion, this method can overstate four-phonon scattering. Hydrogen's zero-point motion is large, and its effect on the force constants is left out. In our test, r²SCAN gave LiH 1.5 times its measured conductivity, and NaH 3 times a pressed pellet's.", "In its harmonic spectrum, by frozen waves, a mode at Γ or on the zone's boundary is too soft, beside the calculation's noise, to be sure of its frequency or that it's real."]}, "run_times": {"this_property": ["Drawing of randomly displaced supercells: 10 s on 4 vCPUs (AMD EPYC).", "r²SCAN+rVV10 single point, 74 runs: from 7 s (180 atoms, 2 k-points) to 83 s (300 atoms, 4 k-points) on 16 vCPUs, summing to 31 min.", "r²SCAN DFPT permittivity and Born charges with their ground state (60 atoms, 24 k-points, further k-points of its own for the field's response): 49 s on 16 vCPUs (AMD EPYC).", "phono3py and FourPhonon, phonon Boltzmann transport with three-phonon scattering and randomly sampled four-phonon processes, after a fit of force constants to given forces (60 atoms, 75 three-phonon q-points): 19 min on 32 vCPUs (AMD EPYC).", "Together these used 18 vCPU-hours."]}}